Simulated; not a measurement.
{"formula": "CsTlTcCl6", "space_group": "P-31c", "property": "orbital make-up of the electronic states", "method": {"name": "r²SCAN+rVV10, with Löwdin's projections of the states", "program": "our DFT code", "known_error": "In our tests on 61 crystals, our DFT code and VASP agreed within 0.05 eV on a centre and 1 point on a share nine times in ten, but another choice of orbitals often changes a share by 10 to 60% of itself, and typically moves a centre by 0.1 eV, or by 0.3 for an early metal's d and 0.7 for a metal's p."}, "notes": ["Our DFT code projects the states on free atoms' orbitals, made orthogonal by Löwdin's method, and our own script averages over energy, so counts and shares are approximate.", "A shell's centre is the mean energy of the middle 80% of its filled states, over all its element's atoms, and its marks are the means around their 10% and 90% points. Its count includes its share of the bonds, so a formally empty shell has one too.", "Energies are from the valence-band top, and states are counted down to −12 eV, or −17 for Cs 5p, Tl 6s, Tl 6p and Cl 3p. A shell may have gaps between its marks, so its centre is a mean and needn't be a level. Weight in a distant band can pull a mark far out, and the centre too.", "The shares of the highest filled and the lowest empty state are means over any states that are degenerate with them. Those within 0.3 eV can differ, since a flatter band nearby can outweigh that state.", "The rest of the states lies in shells that aren't named, such as most elements' outer s, or in no orbital, as between the atoms. Most metals' empty p shells aren't projected on, so their neighbours' counts and shares take in part of that weight.", "The empty d shell of Cs isn't projected on, so the other atoms' shares take in part of that weight.", "These states are calculated without spin–orbit coupling, which would split Cs 5p and Tl 6p.", "The remaining notes are on the crystal's structure and ground state.", "Without a U, the gap in r²SCAN+rVV10 of a compound with moments on an open d shell can be several times too narrow.", "r²SCAN+rVV10 can choose the wrong magnetic order, or give one to a crystal that really has none."], "structure": {"cell": {"a": 7.722, "c": 11.583}, "sites": [["Cs", "2b", 0, 0, 0], ["Tl", "2c", "1/3", "2/3", 0.25], ["Tc", "2d", "2/3", "1/3", 0.25], ["Cl", "12i", 0.0794, 0.4214, 0.6323]], "relaxed_in": "r²SCAN+rVV10", "starting_structure": "a calculated one from the Alexandria database"}, "values": {"filled_shells": {"Cs 5p": {"electrons_per_atom": 6.0, "centre_eV": -6.76, "lower_mark_eV": -6.8, "upper_mark_eV": -6.2}, "Tl 6s": {"electrons_per_atom": 2.0, "centre_eV": -3.21, "lower_mark_eV": -4.6, "upper_mark_eV": -0.5}, "Tl 6p": {"electrons_per_atom": 0.7, "centre_eV": null, "lower_mark_eV": null, "upper_mark_eV": -1.0}, "Tc 4d": {"electrons_per_atom": 5.1, "centre_eV": -2.87, "lower_mark_eV": -4.3, "upper_mark_eV": -0.2}, "Cl 3p": {"electrons_per_atom": 5.4, "centre_eV": -2.11, "lower_mark_eV": -4.1, "upper_mark_eV": -0.8}}, "shares_within_0.3_eV_of_the_valence_band_top_percent": {"Cl 3p": 51, "Tc 4d": 38, "Tl 6s": 8, "Tl 6p": 1, "the rest": 1}, "shares_within_0.3_eV_of_the_conduction_band_bottom_percent": {"Tc 4d": 76, "Cl 3p": 19, "Tl 6p": 2, "the rest": 3}, "shares_of_the_highest_filled_state_percent": {"Cl 3p": 52, "Tc 4d": 37, "Tl 6s": 10, "Tl 6p": 1, "the rest": 1}, "shares_of_the_lowest_empty_state_percent": {"Tc 4d": 78, "Cl 3p": 16, "Tl 6p": 3, "the rest": 3}}, "ground_state": {"method": "r²SCAN+rVV10", "program": "our DFT code", "energy_above_hull_meV_per_atom": 118, "magnetic_order": "antiferromagnetic"}, "notes_on_the_results": {"notes": ["Part of Tl 6p lies far down, among the s bands, which pull its lower mark down to −14.5 eV, and can pull its centre too, which comes out at −4.75 eV, so neither is given as a value.", "The highest energy at which Cs 5p holds most of the states is −6.69 eV, and the next band begins 2.00 eV above that."]}, "run_times": {"this_property": ["Our DFT code, r²SCAN+rVV10 single point with density of states (36 atoms, 36 k-points, 175-point k-mesh for the density of states, spin-polarised): 6.3 min on 16 vCPUs (Intel Xeon)."]}}